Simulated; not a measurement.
{"formula": "MgZrSn", "space_group": "Pnma", "property": "orbital make-up of the electronic states", "method": {"name": "r²SCAN, with Löwdin's projections of the states", "program": "our DFT code", "known_error": "In our tests on 61 crystals, our DFT code and VASP agreed within 0.05 eV on a centre and 1 point on a share nine times in ten, but another choice of orbitals often changes a share by 10 to 60% of itself, and typically moves a centre by 0.1 eV, or by 0.3 for an early metal's d and 0.7 for a metal's p."}, "notes": ["Our DFT code projects the states on free atoms' orbitals, made orthogonal by Löwdin's method, and our own script averages over energy, so counts and shares are approximate.", "A shell's centre is the mean energy of the middle 80% of its filled states, over all its element's atoms, and its marks are the means around their 10% and 90% points. Its count includes its share of the bonds, so a formally empty shell has one too.", "Energies are from the Fermi level, and states are counted down to −17 eV. A shell may have gaps between its marks, so its centre is a mean and needn't be a level. Weight in a distant band can pull a mark far out, and the centre too.", "Densities of states are of both spins, and are converged to about 5%, except beside narrow peaks and in dips. Those at the Fermi level are averaged over about 0.1 eV, so beside a steep edge they take in its tail.", "The rest of the states lies in shells that aren't named, such as most elements' outer s, or in no orbital, as between the atoms. Most metals' empty p shells aren't projected on, so their neighbours' counts and shares take in part of that weight.", "These states are calculated without spin–orbit coupling, which would split Sn 5p."], "values": {"filled_shells": {"Zr 4d": {"electrons_per_atom": 3.3, "centre_eV": -1.76, "lower_mark_eV": -5.0, "upper_mark_eV": -0.4}, "Sn 5s": {"electrons_per_atom": 1.5, "centre_eV": -8.34, "lower_mark_eV": -9.3, "upper_mark_eV": -5.6}, "Sn 5p": {"electrons_per_atom": 3.6, "centre_eV": -3.03, "lower_mark_eV": -4.9, "upper_mark_eV": -1.5}}, "states_at_the_fermi_level_per_eV_per_atom": 0.38, "mean_states_per_eV_per_atom_in_ranges_from_the_fermi_level": {"−1.5 to 0 eV": 0.49, "−0.3 to 0 eV": 0.27, "0 to 0.3 eV": 0.63, "0 to 1.5 eV": 0.57}, "shares_at_the_fermi_level_percent": {"Zr 4d": 75, "Sn 5p": 12, "Sn 5s": 1, "the rest": 12}, "states_at_the_fermi_level_per_eV_per_atom_of_its_element": {"Zr 4d": 0.86, "Sn 5s": 0.009, "Sn 5p": 0.14}}, "structure": {"cell": {"a": 7.217, "b": 4.163, "c": 8.803}, "sites": [["Mg", "4c", 0.1483, 0.25, 0.0608], ["Zr", "4c", 0.034, 0.25, 0.6605], ["Sn", "4c", 0.261, 0.25, 0.3606]], "relaxed_in": "r²SCAN", "starting_structure": "a calculated one from the Alexandria database"}, "ground_state": {"method": "r²SCAN", "program": "our DFT code", "energy_above_hull_meV_per_atom": 67, "magnetic_order": "none"}, "notes_on_the_results": {"notes": ["Within 1.5 eV of the Fermi level the density of states, per eV and atom and averaged over about 0.1 eV, is highest (0.82) at +0.90 eV. It stays above half of that from +0.03 to +1.08 eV. Within 1.5 eV of the Fermi level it is lowest (0.20) at −1.45 eV."]}, "run_times": {"this_property": ["Our DFT code, r²SCAN single point with density of states (12 atoms, 180 k-points, 1,152-point k-mesh for the density of states): 42 s on 16 vCPUs (Intel Xeon)."]}}